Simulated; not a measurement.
{"material": "amorphous SiO₂/largely crystalline HfO₂ with an oxide layer of 75% La and 25% Nb", "family": "dipole layers between amorphous silica and largely crystalline hafnia", "design": {"dopant": "Nb", "codopant": "La", "share": 75}, "added_cations_1e14_per_cm2": {"La": 5.44, "Nb": 1.81}, "method": "Learned potentials made this structure. NEP89 quenched the two films, and PET-MAD relaxed them, and then, with every mass set to 25 u, melted the middle of the stack at 5000 K, held it at 3200 K for 4.5 ps, cooled it to 1400 K in 9 ps and then to 100 K, and relaxed it. r²SCAN at 500 eV (PAW, Γ point, dipole correction) then relaxed it for up to 12 steps, towards 0.12 eV/Å. Atoms tagged 0 stayed where the potentials put them, and those tagged 2 moved as one body. The undoped stacks' and crystalline oxides' values were calculated beforehand in the DFT code, with the same PAW files. A threshold shift is the vacuum step of a blank, which is the same stack with a layer of HfO₂, less this stack's.", "check_against_measurements": "This method missed its check: for six elements, differences between mean shifts were 0.32 V off, where 0.25 was allowed and predicting no change gives 0.44. That supports a large change's direction, and not its size. The other quantities are unchecked. No measured shift was compared for Nb.", "limits": "There is no silicon channel, gate metal or fixed charge, and the layer was put at the interface by hand. The potentials have no explicit long-range electrostatics. PET-MAD's energies favour large dipoles more than r²SCAN's do, so it probably exaggerates differences between layers. The slab's free faces can set its gap. The melt's height is fixed by an assumed volume for each oxide, which the added thickness mostly repeats.", "note": "This is one small glass. Its step scatters from glass to glass by 0.6 to 1.2 V, depending on the layer, so only the mean of many is a prediction. A state's shares are as the DFT code divides it among the atoms, and another division would give other shares.", "zero_of_the_shifts": "The blank only adds HfO₂ to HfO₂, which should shift nothing, yet its vacuum step lies 0.26 ± 0.05 V from that of the stack with no layer, for an unknown cause. So the zero of these shifts is unsure by about that much, and those from the blank were mostly more negative than the measured ones.", "threshold_shift_of_all_cells_V": {"mean": -0.548, "standard_error": 0.065, "cells": 128, "mean_from_the_stack_with_no_layer": -0.283}, "r2SCAN": {"vacuum_step_hafnia_less_silica_eV": 0.253, "slab_gap_eV": 3.57, "highest_filled_state_shares": {"Si": 0.0, "O": 0.95, "Hf": 0.05, "La": 0.0, "Nb": 0.0}, "lowest_empty_state_shares": {"Si": 0.01, "O": 0.32, "Hf": 0.06, "La": 0.03, "Nb": 0.58}, "threshold_shift_V": -2.105, "largest_force_left_eV_per_angstrom": 0.454, "dopants": {"La": {"effective_coordination_number": 5.27, "oxygen_bond_angstrom": 2.433, "share_of_its_oxygens_on_Si": 0.36, "share_of_its_oxygens_on_Hf": 0.61}, "Nb": {"effective_coordination_number": 3.82, "oxygen_bond_angstrom": 1.862, "share_of_its_oxygens_on_Si": 0.38, "share_of_its_oxygens_on_Hf": 0.25}}, "Si_O_Si_bridges": 42, "oxygens_on_one_Si": 12, "O_O_bonds": 0}, "structure_from_the_learned_potentials": {"cell_angstrom": [10.5, 10.5, 30.0], "elements": "Si Si Si O O O O O Si O O O O O O O O O Si O Si O O O Si O O O O O Si O Si O O Si Si O Si Si Si O O O Si O O O Si O O Si O Si Si O O O O O O O O Si O O O Si Si O Si Si Hf O O Hf Hf O Hf O O O O O O Hf O Hf O Hf Hf O O Hf Hf O O O O Hf O O Hf O O O O Hf Hf Hf O Hf O O O O O Hf O O O O O Hf O Hf Hf O Hf O O O Hf O Hf O O O O O Hf O O O La O La O O O O La O O O O La O La La Nb O O O O Nb", "tags": "1010001100100101101101001010101101011000111101100110110100011001010110001221222122211212222212121222111211211122111121211121212211112222212111211111111111111111111111", "positions_angstrom": [[5.799, 0.391, 12.11], [5.356, 6.507, 6.101], [5.508, 1.675, 9.467], [4.18, 5.397, 5.94], [1.628, 4.806, 5.868], [1.114, 8.47, 8.035], [4.551, 2.577, 10.447], [5.091, 6.644, 12.646], [8.049, 5.33, 6.313], [6.78, 2.412, 8.766], [0.542, 7.503, 12.497], [6.089, 2.103, 6.249], [2.906, 4.525, 8.164], [4.142, 0.575, 12.072], [0.042, 10.028, 6.236], [1.281, 10.038, 12.608], [10.065, 7.146, 16.836], [6.75, 5.894, 5.508], [2.842, 5.614, 9.378], [2.378, 6.926, 16.982], [1.043, 8.726, 6.443], [5.257, 7.782, 10.198], [2.514, 9.02, 5.884], [9.442, 9.755, 8.569], [0.776, 1.696, 9.741], [4.476, 9.098, 7.787], [6.202, 9.44, 12.762], [7.927, 3.803, 6.821], [3.032, 7.997, 11.74], [8.487, 1.21, 7.018], [0.285, 4.705, 10.731], [2.293, 1.262, 10.138], [0.017, 8.71, 9.193], [0.327, 4.912, 12.364], [3.513, 2.834, 6.227], [3.387, 1.765, 11.26], [10.343, 0.304, 12.274], [0.571, 7.324, 5.782], [4.574, 1.642, 6.6], [4.758, 7.742, 8.621], [5.135, 6.679, 14.292], [10.284, 0.921, 10.772], [6.092, 0.493, 10.442], [9.094, 9.863, 12.527], [0.358, 5.767, 6.221], [0.636, 3.245, 10.177], [0.949, 8.996, 10.43], [5.62, 6.753, 7.684], [9.351, 6.058, 8.747], [1.395, 5.708, 10.101], [9.319, 5.059, 10.046], [4.083, 9.208, 6.206], [3.845, 5.561, 10.68], [0.184, 6.202, 13.418], [9.804, 0.37, 7.44], [9.535, 7.467, 9.545], [4.896, 7.964, 5.482], [0.142, 5.61, 7.842], [4.504, 1.344, 8.205], [10.339, 1.558, 13.368], [2.581, 2.663, 12.357], [0.369, 1.413, 8.145], [4.37, 0.25, 5.782], [4.269, 7.013, 11.315], [9.456, 5.36, 5.486], [1.115, 6.333, 14.764], [3.315, 7.041, 8.787], [1.544, 8.606, 11.869], [1.073, 7.322, 16.117], [8.207, 6.273, 7.633], [3.06, 4.377, 6.541], [7.349, 2.369, 7.23], [6.104, 7.475, 19.024], [9.834, 5.166, 24.462], [6.338, 7.973, 24.517], [8.192, 10.273, 20.294], [1.088, 9.124, 24.086], [9.836, 10.416, 24.463], [8.085, 3.873, 24.091], [5.6, 0.034, 16.009], [1.086, 7.654, 22.696], [1.085, 5.13, 22.504], [2.835, 5.166, 24.458], [6.513, 7.857, 17.025], [4.614, 0.977, 18.914], [2.836, 1.29, 22.988], [7.831, 1.1, 18.804], [8.088, 9.123, 24.091], [6.333, 2.723, 24.518], [6.335, 1.287, 22.993], [1.086, 3.874, 24.086], [8.084, 2.402, 22.704], [2.848, 3.732, 20.714], [2.837, 6.54, 22.988], [8.056, 4.929, 20.312], [4.595, 10.379, 22.505], [6.451, 9.034, 20.227], [2.837, 7.976, 24.513], [4.592, 5.13, 22.506], [4.587, 3.874, 24.088], [3.147, 2.214, 17.097], [9.72, 6.272, 20.864], [1.08, 10.16, 20.355], [8.087, 7.653, 22.702], [7.722, 3.748, 18.612], [8.814, 9.188, 18.361], [8.085, 5.127, 22.508], [2.732, 7.502, 19.152], [9.884, 7.527, 19.211], [2.887, 2.306, 19.195], [4.589, 7.654, 22.7], [9.834, 1.288, 22.991], [6.253, 6.298, 20.759], [1.013, 6.272, 19.083], [2.897, 6.284, 20.832], [8.028, 6.484, 18.827], [8.086, 10.378, 22.508], [6.296, 2.364, 19.293], [6.336, 5.164, 24.465], [9.868, 0.991, 20.714], [1.423, 3.677, 18.616], [0.999, 8.935, 15.811], [1.085, 10.379, 22.504], [9.647, 9.486, 16.579], [9.839, 7.975, 24.514], [4.572, 10.105, 20.378], [4.59, 9.124, 24.089], [1.084, 2.403, 22.697], [1.056, 4.788, 20.398], [1.4, 0.886, 18.739], [6.338, 1.01, 20.884], [9.79, 3.809, 20.309], [6.338, 6.537, 22.992], [4.587, 2.404, 22.698], [9.836, 6.539, 22.99], [6.337, 10.414, 24.467], [2.838, 10.416, 24.456], [6.331, 3.748, 20.759], [2.834, 2.726, 24.512], [2.806, 8.98, 20.615], [4.557, 4.892, 20.424], [2.863, 0.997, 20.863], [9.837, 2.725, 24.515], [9.823, 8.955, 20.651], [3.182, 4.511, 16.693], [6.57, 1.519, 12.955], [7.907, 7.981, 12.494], [9.154, 6.345, 13.862], [8.29, 3.619, 15.547], [4.679, 5.395, 15.098], [1.081, 8.77, 18.734], [8.073, 1.612, 14.664], [4.476, 6.205, 18.786], [2.54, 0.907, 14.753], [9.718, 0.898, 16.39], [1.592, 3.578, 15.084], [3.196, 0.035, 16.81], [4.61, 3.571, 18.804], [9.83, 2.346, 18.407], [8.11, 5.681, 16.062], [1.636, 2.197, 13.957], [4.568, 8.115, 14.888], [4.382, 8.773, 18.674], [6.753, 7.014, 14.472], [8.139, 9.343, 15.218], [6.241, 8.917, 15.538]]}, "structure_after_r2SCAN": {"cell_angstrom": [10.5, 10.5, 30.0], "elements": "Si Si Si O O O O O Si O O O O O O O O O Si O Si O O O Si O O O O O Si O Si O O Si Si O Si Si Si O O O Si O O O Si O O Si O Si Si O O O O O O O O Si O O O Si Si O Si Si Hf O O Hf Hf O Hf O O O O O O Hf O Hf O Hf Hf O O Hf Hf O O O O Hf O O Hf O O O O Hf Hf Hf O Hf O O O O O Hf O O O O O Hf O Hf Hf O Hf O O O Hf O Hf O O O O O Hf O O O La O La O O O O La O O O O La O La La Nb O O O O Nb", "tags": "1010001100100101101101001010101101011000111101100110110100011001010110001221222122211212222212121222111211211122111121211121212211112222212111211111111111111111111111", "positions_angstrom": [[5.632, 0.536, 12.119], [5.356, 6.507, 6.101], [5.498, 1.7, 9.458], [4.18, 5.397, 5.94], [1.628, 4.806, 5.868], [1.114, 8.47, 8.035], [4.587, 2.705, 10.353], [5.158, 6.616, 12.566], [8.049, 5.33, 6.313], [6.78, 2.412, 8.766], [0.481, 7.422, 12.299], [6.089, 2.103, 6.249], [2.906, 4.525, 8.164], [4.007, 0.81, 12.05], [0.042, 10.028, 6.236], [1.209, 9.962, 12.615], [9.506, 7.461, 16.61], [6.75, 5.894, 5.508], [2.838, 5.608, 9.382], [1.845, 7.264, 16.8], [1.043, 8.726, 6.443], [5.26, 7.793, 10.187], [2.514, 9.02, 5.884], [9.442, 9.755, 8.569], [0.753, 1.68, 9.727], [4.476, 9.098, 7.787], [5.912, 9.603, 12.854], [7.927, 3.803, 6.821], [3.017, 7.954, 11.736], [8.487, 1.21, 7.018], [0.225, 4.671, 10.702], [2.31, 1.387, 10.049], [0.017, 8.71, 9.193], [0.21, 4.837, 12.334], [3.513, 2.834, 6.227], [3.362, 1.987, 11.154], [10.314, 0.274, 12.25], [0.571, 7.324, 5.782], [4.574, 1.642, 6.6], [4.758, 7.742, 8.621], [5.099, 6.788, 14.213], [10.319, 0.804, 10.704], [5.982, 0.503, 10.456], [9.018, 9.895, 12.504], [0.358, 5.767, 6.221], [0.475, 3.203, 10.149], [1.015, 8.986, 10.374], [5.62, 6.753, 7.684], [9.351, 6.058, 8.747], [1.387, 5.634, 10.098], [9.27, 5.062, 10.02], [4.083, 9.208, 6.206], [3.862, 5.554, 10.651], [-0.084, 6.223, 13.26], [9.804, 0.37, 7.44], [9.54, 7.467, 9.529], [4.896, 7.964, 5.482], [0.142, 5.61, 7.842], [4.504, 1.344, 8.205], [10.284, 1.674, 13.15], [2.57, 3.052, 12.079], [0.369, 1.413, 8.145], [4.37, 0.25, 5.782], [4.262, 7.004, 11.293], [9.456, 5.36, 5.486], [0.666, 6.481, 14.693], [3.315, 7.041, 8.787], [1.516, 8.566, 11.838], [0.534, 7.59, 15.92], [8.207, 6.273, 7.633], [3.06, 4.377, 6.541], [7.349, 2.369, 7.23], [5.504, 7.915, 18.716], [9.231, 5.545, 24.156], [5.734, 8.352, 24.211], [7.607, 10.698, 19.984], [0.484, 9.503, 23.78], [9.233, 10.795, 24.157], [7.482, 4.253, 23.785], [4.803, 0.237, 15.7], [0.483, 8.033, 22.39], [0.481, 5.509, 22.198], [2.231, 5.546, 24.152], [5.96, 8.291, 16.771], [4.022, 1.388, 18.623], [2.233, 1.67, 22.682], [7.252, 1.548, 18.482], [7.485, 9.502, 23.785], [5.73, 3.103, 24.212], [5.732, 1.666, 22.687], [0.482, 4.253, 23.78], [7.48, 2.782, 22.398], [2.264, 4.129, 20.44], [2.233, 6.919, 22.682], [7.439, 5.328, 20.025], [3.991, 10.759, 22.199], [5.86, 9.446, 19.929], [2.234, 8.356, 24.207], [3.988, 5.51, 22.2], [3.983, 4.253, 23.782], [2.555, 2.624, 16.84], [9.091, 6.652, 20.586], [0.472, 10.575, 20.064], [7.483, 8.032, 22.396], [7.027, 4.257, 18.231], [8.2, 9.581, 18.134], [7.482, 5.506, 22.202], [2.143, 7.896, 18.874], [9.277, 7.93, 18.986], [2.284, 2.713, 18.927], [3.985, 8.034, 22.394], [9.23, 1.667, 22.685], [5.659, 6.692, 20.448], [0.409, 6.715, 18.869], [2.328, 6.677, 20.531], [7.452, 6.879, 18.543], [7.482, 10.757, 22.202], [5.697, 2.75, 18.982], [5.732, 5.543, 24.159], [9.269, 1.39, 20.409], [0.87, 4.126, 18.324], [0.467, 9.164, 15.494], [0.481, 10.758, 22.198], [9.167, 9.769, 16.407], [9.236, 8.355, 24.208], [3.98, 10.51, 20.085], [3.986, 9.503, 23.783], [0.48, 2.782, 22.391], [0.454, 5.175, 20.104], [0.816, 1.32, 18.469], [5.747, 1.402, 20.565], [9.168, 4.229, 19.925], [5.734, 6.917, 22.686], [3.983, 2.784, 22.392], [9.232, 6.918, 22.684], [5.733, 10.793, 24.161], [2.234, 10.796, 24.15], [5.742, 4.123, 20.46], [2.231, 3.105, 24.206], [2.186, 9.387, 20.301], [3.972, 5.298, 20.137], [2.278, 1.39, 20.567], [9.233, 3.105, 24.209], [9.245, 9.35, 20.402], [2.844, 4.911, 16.496], [6.462, 1.686, 12.857], [7.676, 8.078, 12.424], [8.839, 6.366, 13.451], [8.251, 3.795, 15.688], [4.812, 5.522, 15.127], [0.449, 9.204, 18.38], [8.09, 1.934, 14.431], [3.896, 6.606, 18.481], [2.322, 1.326, 14.42], [9.502, 1.149, 16.17], [1.455, 3.994, 14.742], [2.509, 0.42, 16.578], [4.018, 3.987, 18.503], [9.28, 2.782, 18.014], [7.53, 5.793, 16.21], [1.483, 2.635, 13.612], [4.25, 8.128, 14.576], [3.783, 9.178, 18.401], [6.642, 7.329, 14.428], [7.63, 9.908, 15.113], [5.731, 9.3, 15.214]]}, "run_times": ["melt and quench of 2 cells with the learned potential PET-MAD, 64 runs (166 atoms): 2,450 to 6,468 s each on 4 vCPUs (AMD EPYC, Intel Xeon).", "r²SCAN relaxation, 128 runs (166 atoms): 124 to 1,191 s each on 16 vCPUs (AMD EPYC, Intel Xeon).", "HSE06 single point, 4 runs (166 atoms): 526 to 824 s each on 16 vCPUs (AMD EPYC, Intel Xeon)."]}